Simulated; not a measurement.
{"formula": "Pd3P2S8", "space_group": "P-3m1", "property": "the gap's shift by zero-point motion and by warming, and its slope", "method": {"name": "the gap with temperature, starting from the crystal as relaxed in r²SCAN+rVV10", "program": "VASP 6.6.1; our DFT code; the learned potential PET-OMAD", "settings": {"functional": "r2SCAN"}, "run_in": "r²SCAN", "in_general": "Second-order perturbation theory (Allen, Heine and Cardona, non-adiabatic) shifts the ground state's band edges by PBEsol's or r²SCAN's harmonic phonons, corrected for long polar waves. Thermal expansion comes from a learned potential, which relaxes the crystal itself, and its effect from the ground state's method. Anharmonicity, spin–orbit coupling and excitons are omitted. PBE's zero-point shifts mostly lie within 25% of measured ones (Miglio and others, 2020), and slopes are usually too gentle. A run that names no functional takes r²SCAN where the tool allows that for the crystal, and otherwise PBEsol. In our tests on 15 crystals, r²SCAN's zero-point shifts were 40% over measured ones at the median. PBEsol's shifts are ABINIT's or Quantum ESPRESSO 7.5's, with our own pseudopotentials. r²SCAN's are VASP's, from displaced supercells. Our scripts join the sums and work out α, the expansion, supercells' force constants and, outside ABINIT, the longest waves."}, "values": {"zero-point_shift_of_the_gap_with_r²SCAN's_phonons_in_meV": null, "shift_of_the_gap_at_300_K_from_the_static_crystal's_with_r²SCAN's_phonons_in_meV": null, "change_of_the_gap_with_temperature_near_300_K_with_r²SCAN's_phonons_in_meV/K": null, "change_of_the_gap_with_temperature_near_300_K_at_a_fixed_lattice_with_r²SCAN's_phonons_in_meV/K": -0.376, "zero-point_shift_of_the_gap_at_a_fixed_lattice_with_r²SCAN's_phonons_in_meV": -80, "shift_of_the_gap_at_300_K_at_a_fixed_lattice_with_r²SCAN's_phonons_in_meV": -157, "band_gap_at_300_K_with_r²SCAN's_phonons_in_eV": null, "Fröhlich_coupling_α_of_the_more_strongly_coupled_carrier_with_r²SCAN's_phonons": 0.4}, "structure": {"cell": {"a": 6.882, "c": 7.242}, "sites": [["Pd", "3e", 0.5, 0, 0], ["P", "2d", "1/3", "2/3", 0.3333], ["S", "2d", "1/3", "2/3", 0.5972], ["S", "6i", 0.1794, 0.8206, 0.1872]], "relaxed_in": "r²SCAN+rVV10", "starting_structure": "a measured one from the Crystallography Open Database"}, "notes_on_the_results": {"notes": ["The gap with temperature, by the non-adiabatic theory of Allen, Heine and Cardona in VASP, with r²SCAN's electrons and harmonic phonons in the ground state's own cell. Relaxed again in this calculation, the atoms move by up to 0.01 Å. Between the ground state's band edges this calculation has a gap of 1.69 eV.", "At a fixed lattice, zero-point motion moves the valence edge (at A) by +29 meV and the conduction edge (at K) by −50, and so the gap by −80. At 300 K these are +58, −99 and −157 meV.", "For comparison, the long-range field of polar phonons alone would bind a hole by 18 meV (α = 0.4, with ⟨√m⟩² = 1.7 electron masses), and an electron by 15 meV (α = 0.32, with ⟨√m⟩² = 1.2 electron masses). That is Fröhlich's αħω, with ε∞ = 6.4, ε₀ = 7.3 and a mean polar phonon of 46 meV. The Born charges and ε∞ are by perturbation theory in our DFT code, with r²SCAN.", "The phonons' mean energy is 33 meV. The atoms' root mean square displacements along one axis at 0 and 300 K are, in pm: P 4.9 and 11.7; S 5.6 and 13.1; Pd 4.1 and 11.3.", "The thermal expansion is by the quasi-harmonic approximation to first order, in the learned potential PET-OMAD, on a structure that the potential relaxed and DFT didn't. Put on the ground state's own cell, it changes the volume by +0.31% at 0 K and +2.10% at 300 K, by which temperature it has changed a by +2.80% and c by −3.39%. In r²SCAN+rVV10 that moves the gap by +4 and +5 meV, with a slope of −0.189 meV/K near 300 K. That expansion may be far off, as the learned potential that gives it has no dispersion, which layers, chains and molecules need.", "At a fixed lattice, the gap changes by −0.376 meV/K near 300 K. With the expansion's +4 and +5 meV, its shifts at 0 and 300 K would be −75 and −152 meV, with a slope of −0.565 meV/K, but those totals count as no value.", "The phonons were calculated in one supercell, of 78 atoms and with one wave vector for its electrons, and interpolated to a mesh of 12×12×12, with a correction for longer polar waves. Halving that mesh moves the shifts at 0 and 300 K by 2 and 1 meV, and the slope by 0.00 meV/K."]}, "run_times": {"this_calculation": ["Our DFT code, r²SCAN single point (13 atoms, 4×4×4 k-mesh): 6 s on 4 vCPUs (AMD EPYC).", "Our DFT code, r²SCAN DFPT permittivity and Born charges with their ground state (13 atoms, 4×4×4 k-mesh, 4×4×4 k-mesh for the density and further k-points of its own for the field's response): 11 s on 16 vCPUs (AMD EPYC).", "The learned potential PET-OMAD, relaxation, and quasi-harmonic phonons in supercells (13-atom unit cell): 75 s on 4 vCPUs (AMD EPYC).", "Our DFT code, r²SCAN+rVV10 single point, 4 runs (13 atoms, 144 k-points): 8 to 9 s each on 4 vCPUs (AMD EPYC), summing to 35 s.", "Our DFT code, r²SCAN+rVV10 single point with band energies, 4 runs (13 atoms, 48 k-points): from 3 s to 5 s (both of those: bands at 34 k-points) on 16 vCPUs (AMD EPYC), summing to 16 s.", "Our DFT code, r²SCAN+rVV10 single point with band energies, 3 runs (13 atoms, 48 k-points): from 5 s (bands at 3 k-points) to 6 s (bands at 6 k-points) on 4 vCPUs (AMD EPYC), summing to 16 s."]}}